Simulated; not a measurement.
{"formula": "Ca4IrGa12", "space_group": "Im-3m", "property": "plasma frequency and Fermi velocity", "method": {"name": "r²SCAN", "program": "The DFT code and BoltzTraP2 26.3.1", "known_error": "In our tests on 28 metals, its plasma frequencies missed the measured ones by 13% in the median and were mostly too high, most of all in the magnets Fe and FeSn, at 1.7 and 2.6 times the measured."}, "notes": ["BoltzTraP2 interpolated the bands from 1059 irreducible k-points. The sums over the Fermi surface are at 300 K, without spin–orbit coupling. The plasma frequency is Drude's, unscreened. All electrons are taken to have one mean free path λ, which isn't calculated. Correlations that make electrons heavier are left out."], "structure": {"cell": {"a": 8.665}, "sites": [["Ca", "8c", 0.25, 0.25, 0.25], ["Ir", "2a", 0, 0, 0], ["Ga", "12d", 0.25, 0, 0.5], ["Ga", "12e", 0.2905, 0, 0]], "relaxed_in": "r²SCAN", "starting_structure": "a calculated one from the Alexandria database"}, "values": {"plasma_frequency_eV": 4.27, "rms_fermi_velocity_1e5_m_per_s": 5.33, "resistivity_times_mean_free_path_1e-16_ohm_m2": 15.9}, "ground_state": {"method": "r²SCAN", "program": "dft", "energy_above_hull_meV_per_atom": 113, "magnetic_order": "none"}, "notes_on_the_results": {"notes": ["On their own k-mesh, these sums have 0.47 states per eV and atom at the Fermi level."]}, "run_times": {"this_property": ["r²SCAN single point with band energies (17 atoms, 6×6×6 k-mesh, bands at 16 k-points): 12 s on 4 vCPUs (AMD EPYC).", "r²SCAN single point with band energies, 10 runs (17 atoms, 6×6×6 k-mesh): from 11 s (bands at 195 k-points) to 72 s (bands at 1,059 k-points) on 16 vCPUs, summing to 7.1 min.", "BoltzTraP2, band interpolation and Boltzmann transport, 6 runs (17 atoms, 7 bands): from 4 s (16 irreducible k-points) to 28 s (1,059 irreducible k-points) on 4 vCPUs (AMD EPYC), summing to 62 s.", "Together these used 2.0 vCPU-hours."]}}